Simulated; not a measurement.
{"material": "amorphous Hf₄₂Te₅₈ oxide", "nominal_atomic_percent": {"Hf": 14.0, "O": 66.67, "Te": 19.33}, "how_its_cells_were_made": "The learned potential PET-MAD-S 1.6 cooled 6 melts of about 100 atoms (starting temperature 4000 to 4400 K) at 87 to 97 K/ps, with its pressure corrected to DFT's, to 45% of their starting temperature, and then to 300 K in a few ps. VASP, in r²SCAN+rVV10 without spin, then relaxed each glass's atoms and volume at 0 K. Springs kept the hot anions from pairing. So fast a quench leaves more disorder than a real glass has, and the composition may really crystallise or unmix.", "cell": "Number 3 of 6. One cell's values scatter about the glass's.", "atoms_in_the_cell": {"Hf": 14, "O": 68, "Te": 20}, "structure": {"method": "A learned potential's quench, last relaxed in r²SCAN+rVV10 by our DFT code.", "cubic_cell_side_angstrom": 11.742, "positions_angstrom": {"Hf": [[5.56, 6.6, 10.9], [8.25, 6.88, 1.72], [3.11, 3.57, 6.3], [4.5, 1.56, 8.8], [3.74, 2.12, 2.87], [4.21, 3.87, 0.01], [2.31, 4.78, 9.31], [8.09, 4.57, 11.11], [9.27, 5.83, 7.49], [7.09, 3.17, 2.51], [4.12, 10.25, 6.69], [5.32, 0.55, 0.29], [3.5, 10.39, 3.07], [9.14, 9.64, 0.18]], "O": [[5.62, 1.86, 3.92], [0.86, 5.81, 10.74], [6.53, 0.78, 10.28], [9.03, 0.09, 11.38], [1.34, 4.23, 7.29], [7.41, 9.06, 10.9], [3.23, 3.92, 1.89], [10.22, 3.9, 7.24], [1.66, 10.76, 10.19], [4.47, 10.52, 4.81], [9.57, 10.84, 1.9], [3.89, 5.46, 10.41], [11.05, 6.03, 8.56], [2.8, 0.55, 4.01], [4.97, 5.64, 1.04], [7.83, 8.93, 1.82], [8.29, 3.14, 4.18], [11.63, 1.09, 10.25], [8.04, 4.59, 1.51], [9.38, 6.65, 3.41], [5.21, 9.47, 2.51], [6.51, 6.92, 2.87], [9.72, 7.82, 0.74], [4.24, 10.92, 11.02], [10.16, 5.11, 11.19], [8.13, 7.44, 6.59], [5.95, 9.24, 6.81], [8.2, 1.65, 1.79], [8.65, 2.63, 10.87], [5.75, 4.41, 3.37], [4.66, 8.18, 11.66], [2.21, 3.66, 11.13], [10.5, 6.35, 5.89], [3.32, 8.4, 6.73], [4.26, 1.65, 6.49], [0.67, 5.1, 1.47], [2.42, 1.33, 8.99], [2.59, 9.68, 1.07], [2.82, 8.22, 3.25], [3.24, 3.31, 4.37], [10.21, 1.09, 3.51], [7.48, 9.01, 4.51], [5.4, 2.49, 1.36], [0.37, 3.71, 9.48], [8.07, 4.78, 9.06], [6.23, 7.32, 9.16], [0.31, 8.49, 9.22], [1.45, 2.31, 2.55], [2.18, 11.05, 6.45], [4.34, 2.02, 10.79], [6.1, 4.35, 10.86], [7.47, 6.48, 11.61], [4.04, 0.28, 1.88], [4.74, 11.46, 8.15], [2.38, 6.59, 8.48], [3.68, 3.56, 8.34], [8.97, 7.27, 9.05], [0.23, 7.68, 4.03], [5.34, 3.88, 6.07], [6.35, 2.6, 8.22], [9.47, 9.74, 9.74], [11.2, 10.02, 11.48], [1.52, 2.09, 6.0], [3.17, 5.65, 6.0], [6.72, 11.19, 1.07], [7.7, 4.74, 6.63], [1.29, 10.28, 3.27], [10.98, 3.83, 3.38]], "Te": [[10.17, 7.72, 4.69], [0.14, 4.15, 11.56], [1.35, 0.38, 5.18], [1.16, 8.57, 2.49], [8.34, 1.06, 9.94], [9.89, 0.89, 1.51], [1.68, 0.89, 10.66], [6.89, 10.26, 2.78], [5.97, 2.1, 5.77], [3.26, 9.32, 11.09], [4.91, 5.99, 2.88], [2.08, 7.02, 6.69], [10.99, 6.99, 10.14], [6.54, 7.9, 5.66], [11.71, 2.96, 7.81], [11.41, 10.27, 9.62], [10.08, 2.69, 4.52], [7.65, 8.69, 9.08], [1.41, 4.13, 2.96], [6.41, 4.51, 7.98]]}}, "density": {"method": "The volume that VASP's r²SCAN+rVV10 gave after the learned potential's quench.", "known_error": "It was 4% from the measured density (root mean square) in 45 oxide glasses and dense films.", "g_per_cm3": 6.3}, "thermal_conductivity": {"method": "Calculated by the harmonic theory of Allen and Feldman, in r²SCAN+rVV10 without spin, by our plane-wave PAW DFT code. That relaxed the cell's atoms again at its volume, to 0.003 eV/Å, and found its force constants by perturbation theory, at 500 eV and Γ. They were interpolated to 4×4×4 wavevectors, with the long-ranged forces of the Born charges. A mode's diffusivity sums its couplings to the others by the heat flux, and we gave that sum's delta function a Gaussian's standard deviation of 0.96 meV, which is four spacings of the lower half of the modes. The modes have Bose–Einstein statistics, and the structure is frozen at every temperature. Anharmonicity, the long free paths of sound waves, any electrons' heat and a film's interfaces are left out.", "known_error": "It usually reads low, and it failed its check on films. For about 55 bulk oxide glasses at room temperature, it gave a median 0.8 of the measured value, and 0.65 to 1.1 for eight in ten. About a quarter of those were measured as diffusivities, which we multiplied by our own heat capacities. For 19 oxide and nitride films the median was 0.8 too, but that range was 0.5 to 1.6, and it predicted the changes between one laboratory's films no better than assuming none. In–Zn and In–Ga–Zn oxides read 0.45 to 0.75, and no oxide of Hf or Zr could be checked. Other temperatures are nearly unchecked, and the cold values can be much lower still, as Si₃N₄'s was at 100 K.", "at_300_k_w_per_m_k": 0.514, "along_x_y_and_z_at_300_k_w_per_m_k": [0.526, 0.545, 0.472], "by_temperature_w_per_m_k": {"100 K": 0.288, "150 K": 0.375, "200 K": 0.437, "250 K": 0.482, "300 K": 0.514, "400 K": 0.556, "500 K": 0.58, "600 K": 0.594}}, "dielectric_response": {"method": "Perturbation theory in r²SCAN+rVV10 by our DFT code, on a shifted 2×2×2 mesh, with the ions' part from the harmonic modes at Γ. One soft mode can dominate that part in a cell.", "known_error": "These weren't themselves checked against measurements. In 356 oxide cells both constants were a median 2% above those of a method in VASP, whose static constant erred by about 25% against measured oxides. That one was 1.6 to 1.8 times too high for five of nine films with much La or Zr, and only 0.4 to 0.6 of the four highest measured constants, those of Nb₂O₅, SrTa₂O₆, LaLuO₃ and a bismuth borate.", "electronic_dielectric_constant": 3.95, "static_dielectric_constant": 15.6, "mean_born_charges_e": {"Hf": 5.11, "O": -2.18, "Te": 3.84}}, "run_times": ["r²SCAN+rVV10 relaxation, perturbation theory with a field and Allen–Feldman sums in our DFT code (102 atoms): 947 s on 16 vCPUs (AMD EPYC)."]}